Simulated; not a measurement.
{"formula": "KBaHI2", "space_group": "P4/nmm", "property": "refractive index and optical absorption", "method": {"name": "r²SCAN+rVV10 by independent particles, moved to HSE06's gap, without excitons, local fields, phonons or spin–orbit coupling", "program": "dft", "known_error": "In our tests on 54 crystals with direct gaps over 1.2 eV, it missed the refractive index measured below the gap by 3% on average, while Abbe numbers were about a quarter too high, and absorption near the edge was often only half the measured."}, "notes": ["If p, d or f levels of I form a band edge, spin–orbit coupling mixes them, which can brighten a weak or forbidden transition, though not one that parity forbids, and can shrink the spread between polarisations.", "The onsets rest on HSE06's gap, which is too narrow in such halides, and leave out excitons, which lower a real edge and so take back part of that error. In our tests on five, that gap lay from 1.5 eV under the measured edge of absorption to 0.3 above it.", "The remaining notes are on the crystal's structure and ground state.", "The gap in r²SCAN+rVV10 is typically 20 to 30% too narrow, by our tests."], "caution": "Some of these results are doubtful; see the notes after them.", "structure": {"origin_choice": 2, "cell": {"a": 4.796, "c": 14.807}, "sites": [["K", "2c", 0.25, 0.25, 0.397], ["Ba", "2c", 0.25, 0.25, 0.9122], ["H", "2a", 0.75, 0.25, 0], ["I", "2c", 0.25, 0.25, 0.1688], ["I", "2c", 0.25, 0.25, 0.634]], "relaxed_in": "r²SCAN+rVV10", "starting_structure": "a calculated one from the Alexandria database"}, "values": {"refractive_index_at_long_wavelengths": 1.9, "electronic_permittivity": 3.6, "refractive_index_at_589_nm": 1.95, "refractive_index_at_589_nm_by_polarisation": {"across c": 1.95, "along c": 1.94}, "birefringence_at_long_wavelengths": 0.012, "birefringence_at_589_nm": 0.012, "abbe_number": 24, "onset_of_direct_absorption_at_1_per_μm_eV": 4.75, "onset_above_band_gap_eV": 0.69, "onset_of_direct_absorption_at_10_per_μm_eV": 5.34, "direct_absorption_at_589_nm_per_μm": 0, "efficiency_of_an_ideal_solar_cell_0.5_μm_thick_by_direct_absorption_percent": 0.0}, "ground_state": {"method": "r²SCAN+rVV10", "program": "dft", "energy_above_hull_meV_per_atom": 27, "magnetic_order": "none"}, "notes_on_the_results": {"notes": ["Every transition is moved up by 0.55 eV, which makes the least direct gap 4.08 eV, as in HSE06. That is also its band gap, to within 0.02 eV.", "The transition across r²SCAN+rVV10's least direct gap, at Z, is forbidden or nearly so: its Kane energy 2|p|²/m is under 0.01 eV. The first transition at that point whose mean Kane energy is 1 eV or more lies 0.69 eV higher.", "Direct absorption that is under 1 per μm, but can still matter in a thick piece, begins at the least direct gap of 4.08 eV.", "Some polarisation reaches 1 per μm at 4.71 eV, and at 4.90 eV all of them do, a spread of 0.20 eV. By axis, it is first reached at 4.90 eV across c and 4.71 eV along c. In between, the strongest absorption falls back to 1.7 per μm, at 4.89 eV.", "Up to 11 eV, the mean ε₂, smoothed by 0.1 eV, has peaks of 5.0 at 5.7 eV and 6.3 at 6.7 eV.", "Spin–orbit coupling, which is left out, narrows the least direct gap by 0.12 eV, and may move the onsets by as much."]}, "run_times": {"this_property": ["HSE06 single point with band energies (10 atoms, 16 k-points, bands at 3 k-points): 13 s on 16 vCPUs (Intel Xeon).", "r²SCAN+rVV10 single point with independent-particle optics (10 atoms, 50 k-points, 123 bands, k·p interpolation between the k-points): 81 s on 4 vCPUs (Intel Xeon).", "r²SCAN+rVV10 single point with independent-particle optics (10 atoms, 50 k-points, 1 k-point for the optics, 38 empty bands): 32 s on 4 vCPUs (Intel Xeon).", "Together these used 11 vCPU-minutes."]}}